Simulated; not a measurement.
{"formula": "GaSe2", "space_group": "P-1", "property": "spin–orbit splittings at the band edges", "method": {"name": "r²SCAN with spin–orbit coupling", "program": "dft", "known_error": "In our tests on 11 semiconductors with no atom heavier than tellurium, r²SCAN's split-off energies were typically 5% under the measured ones (in Carrier and Wei, arXiv:cond-mat/0403409), while its gaps are usually too narrow, and its spin splittings have had only one test against measurement (Sakano et al., arXiv:1205.3005)."}, "notes": ["The bands, and so the gap, were made self-consistent with spin–orbit coupling, with no atom moved.", "The crystal has an inversion, which with time reversal keeps every level twofold, so no band's spins are split.", "Coordinates of k are in the reciprocal axes of the conventional cell."], "caution": "The crystal's structure or ground state is in some doubt; see the notes after the results.", "values": {"r²SCAN_gap_without_the_coupling_eV": 1.07, "r²SCAN_gap_with_the_coupling_eV": 1.07, "valence_top_at": "near k = (0.07, 0.46, −0.55)", "conduction_bottom_at": "near k = (0, 0.1, −0.01)", "valence_spin_splitting_meV": 0, "valence_spin_splitting_coefficient_α_eV_Å": 0, "conduction_spin_splitting_meV": 0, "conduction_spin_splitting_coefficient_α_eV_Å": 0}, "structure": {"cell": {"a": 3.828, "b": 6.306, "c": 7.015, "alpha": 109.19, "beta": 90.65, "gamma": 91.36}, "sites": [["Ga", "2i", 0.2298, 0.3238, 0.3395], ["Se", "2i", 0.1189, 0.1734, -0.0078], ["Se", "2i", 0.2711, 0.7396, 0.4638]], "relaxed_in": "r²SCAN+rVV10", "starting_structure": "a calculated one from the Alexandria database"}, "ground_state": {"method": "r²SCAN+rVV10", "program": "dft", "energy_above_hull_meV_per_atom": 105, "magnetic_order": "none"}, "notes_on_the_results": {"notes": ["Without the coupling, neither edge is a threefold level that lies clear of the other bands, so no split-off energy is given.", "The remaining notes are on the crystal's structure and ground state.", "At its size, the gap in r²SCAN+rVV10 is typically 20 to 40% too narrow, by our tests, and can be under half the real one."]}, "run_times": {"this_property": ["r²SCAN single point, 2 runs (6 atoms): 9 s (60 k-points) and 21 s (240 k-points) on 4 vCPUs (AMD EPYC).", "r²SCAN single point with band energies, 3 runs (6 atoms, 60 k-points): from 16 s (bands at 77 k-points) to 24 s (bands at 203 k-points) on 4 vCPUs (AMD EPYC), summing to 56 s.", "r²SCAN+SOC single point with band energies (6 atoms, 60 k-points, with a search for the band edges over many further k-points): 19 s on 16 vCPUs (AMD EPYC).", "Together these used 11 vCPU-minutes."]}}